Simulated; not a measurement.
{"formula": "Co3OF5", "space_group": "P-1", "property": "refractive index and optical absorption", "method": {"name": "r²SCAN+U by independent particles, moved to HSE06's gap, without excitons, local fields, phonons or spin–orbit coupling", "program": "dft", "known_error": "We have no test on magnets, and in our tests on 54 other crystals with direct gaps over 1.2 eV, it missed the refractive index measured below the gap by 3% on average."}, "notes": ["In a magnet one shift for all transitions is crude, and those within an ion's own shell, which colour many such crystals, are missing.", "The onsets share the error of HSE06's gap. In our tests on 44 magnetic insulators of 3d metals, HSE06 missed the measured gap, mostly an edge of absorption, by 0.7 eV on average, and was usually too wide.", "Coordinates of k are in the reciprocal axes of the conventional cell.", "The remaining notes are on the crystal's structure and ground state.", "In our tests on five chlorides and bromides, the gap in r²SCAN with a U was up to 1.5 eV too narrow. We have tested no fluoride, whose gap may be several eV too narrow.", "r²SCAN+U can choose the wrong magnetic order, or give one to a crystal that really has none."], "values": {"refractive_index_at_long_wavelengths": 1.83, "electronic_permittivity": 3.33, "refractive_index_at_589_nm": 1.97, "refractive_index_at_589_nm_by_polarisation": {"at 25° from c": 1.64, "at 54° from b": 1.79, "at 53° from a": 2.39}, "birefringence_at_long_wavelengths": 0.485, "birefringence_at_589_nm": 0.745, "abbe_number": null, "onset_of_direct_absorption_at_1_per_μm_eV": 2.71, "onset_above_band_gap_eV": 0.26, "onset_of_direct_absorption_at_10_per_μm_eV": 2.73, "direct_absorption_at_589_nm_per_μm": 0, "efficiency_of_an_ideal_solar_cell_0.5_μm_thick_by_direct_absorption_percent": 7.7}, "structure": {"cell": {"a": 5.579, "b": 5.625, "c": 7.393, "alpha": 72.1, "beta": 72.54, "gamma": 69.96}, "sites": [["Co", "1a", 0, 0, 0], ["Co", "1b", 0, 0, 0.5], ["Co", "2i", 0.326, 0.327, 0.1728], ["Co", "2i", 0.3706, 0.2989, 0.6667], ["O", "2i", 0.3557, 0.9694, 0.3333], ["F", "2i", 0.0598, 0.6135, 0.6669], ["F", "2i", 0.1076, 0.1065, 0.6998], ["F", "2i", 0.2324, 0.2376, 0.9598], ["F", "2i", 0.3063, 0.6931, 0.003], ["F", "2i", 0.4293, 0.4371, 0.3717]], "relaxed_in": "r²SCAN+U (U = 2.3 eV on Co)", "starting_structure": "a calculated one from the Materials Project"}, "ground_state": {"method": "r²SCAN+U", "program": "dft", "energy_above_hull_meV_per_atom": 43, "magnetic_order": "ferrimagnetic", "kind_of_order_is_decided_in_this_method": false}, "notes_on_the_results": {"notes": ["Every transition is moved up by 1.16 eV, which makes the least direct gap 2.71 eV, as in HSE06. The band gap in HSE06 is 2.45 eV, and without a phonon or the flip of a spin nothing is absorbed between the two.", "The transition across r²SCAN+U's least direct gap, at a point near k = (0.14, 0.38, 0.54), is weak: its Kane energy 2|p|²/m is 0.11 eV, as a mean over polarisations. No transition at that point up to 3.0 eV higher has a mean Kane energy of 1 eV. But absorption is strong just above that gap, so the transition across the least direct gap doesn't describe the edge.", "Some polarisation reaches 1 per μm at 2.71 eV, and at 3.37 eV all of them do, a spread of 0.66 eV. The first polarisation lies at 53° from b and the last at 26° from c, 89° apart.", "Up to 10 eV, the mean ε₂, smoothed, has 6 peaks, of which the lowest in energy and the most prominent are 3.1 at 3.0 eV, 2.8 at 3.8 eV, 1.5 at 4.9 eV and 1.2 at 6.0 eV.", "The mean index rises by 0.2417 from 656 to 486 nm, for an Abbe number of 4.0, which doesn't count, since the crystal absorbs at or near those wavelengths.", "Sunlight (AM1.5G) offers 6.9 mA/cm² above the band gap of 2.45 eV, of which a film 500 nm thick on a mirror, with no reflection at its front, absorbs 3.9 by direct transitions. With only the radiative loss of a perfect absorber with that gap, a film's efficiency would be 7.7%."]}, "run_times": {"this_property": ["HSE06 single point with band energies (18 atoms, 48 k-points, bands at 5 k-points, spin-polarised): 2.5 min on 16 vCPUs (AMD EPYC).", "r²SCAN+U single point with independent-particle optics, 2 runs (18 atoms, 210 k-points, spin-polarised): 4.4 min (1 k-point for the optics, 55 empty bands) and 34 min (78 empty bands) on 16 vCPUs (AMD EPYC).", "Together these used 11 vCPU-hours."]}}